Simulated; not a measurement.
{"formula": "C13H12AgN3O3", "space_group": "P-1", "property": "electric field gradients and quadrupole couplings", "method": {"name": "r²SCAN+rVV10", "program": "dft", "known_error": "In our tests on 74 crystals, 83 quadrupole couplings of various elements lay typically 10% from the measured ones, and within 25% four times in five, though small ones can be far off."}, "notes": ["The gradients are for atoms at rest. Vzz is the tensor's principal value of largest size. A coupling is the size of eQVzz/h, for the isotope's tabulated quadrupole moment Q (Stone, IAEA, INDC(NDS)-0833, 2021). A site's number counts its element's sites in the structure's order.", "Our tests had no ²H, and no ¹⁴N in a molecule. Where water or a CH₃, NH₃ or NH₄ group turns, a measured coupling is an average, and can be far smaller.", "The remaining notes are on the crystal's structure and ground state.", "r²SCAN+rVV10 puts Cu's and Ag's filled d levels too high, so such a compound's gap is typically 0.6 to 1.1 eV too narrow, and can close."], "caution": "Some of these results are doubtful; see the notes after them.", "structure": {"cell": {"a": 7.065, "b": 8.597, "c": 10.981, "alpha": 102.43, "beta": 93.87, "gamma": 109.19}, "sites": [["Ag", "2i", 0.1052, 0.1927, 0.4174], ["C", "2i", 0.0716, 0.3582, 0.6936], ["C", "2i", 0.1011, 0.4783, 0.8064], ["C", "2i", 0.2097, 0.649, 0.8142], ["C", "2i", 0.2283, 0.0684, 0.1454], ["C", "2i", 0.2323, 0.7766, 0.9362], ["C", "2i", 0.2609, 0.0747, 0.0217], ["C", "2i", 0.2567, 0.5619, 0.5998], ["C", "2i", 0.2606, 0.3517, 0.1989], ["C", "2i", 0.2894, 0.6906, 0.7081], ["C", "2i", 0.2945, 0.2295, 0.9892], ["C", "2i", 0.3027, 0.0646, 0.6157], ["C", "2i", 0.2953, 0.3698, 0.079], ["C", "2i", 0.5066, 0.2058, 0.6575], ["O", "2i", 0.2003, 0.0179, 0.7009], ["O", "2i", 0.227, 0.734, 0.0363], ["O", "2i", 0.2397, 1.0027, 0.5], ["N", "2i", 0.1481, 0.3985, 0.5911], ["N", "2i", 0.2271, 0.2047, 0.231], ["N", "2i", 0.2546, 0.936, 0.9259], ["H", "2i", 0.0165, 0.7751, 0.3179], ["H", "2i", 0.0343, 0.44, 0.886], ["H", "2i", 0.2007, 0.952, 0.1751], ["H", "2i", 0.2482, 0.9585, 0.8372], ["H", "2i", 0.2558, 0.4572, 0.2714], ["H", "2i", 0.3194, 0.591, 0.5165], ["H", "2i", 0.3159, 0.2354, 0.8932], ["H", "2i", 0.3179, 0.4909, 0.0567], ["H", "2i", 0.3785, 0.8196, 0.7079], ["H", "2i", 0.3869, 0.8173, 0.4051], ["H", "2i", 0.4325, 0.7794, 0.245], ["H", "2i", 0.4831, 0.3233, 0.6506]], "relaxed_in": "r²SCAN+rVV10", "starting_structure": "a measured one from the Crystallography Open Database"}, "values": {"sites": {"Ag": {"Vzz_1e21_V_per_m2": -10.9, "asymmetry": 0.95}, "C1": {"Vzz_1e21_V_per_m2": 3.12, "asymmetry": 0.86}, "C2": {"Vzz_1e21_V_per_m2": 3.35, "asymmetry": 0.16}, "C3": {"Vzz_1e21_V_per_m2": 3.04, "asymmetry": 0.43}, "C4": {"Vzz_1e21_V_per_m2": 2.38, "asymmetry": 0.97}, "C5": {"Vzz_1e21_V_per_m2": 3.1, "asymmetry": 0.55}, "C6": {"Vzz_1e21_V_per_m2": -2.92, "asymmetry": 0.25}, "C7": {"Vzz_1e21_V_per_m2": 2.83, "asymmetry": 0.76}, "C8": {"Vzz_1e21_V_per_m2": 2.53, "asymmetry": 0.83}, "C9": {"Vzz_1e21_V_per_m2": 3.16, "asymmetry": 0.09}, "C10": {"Vzz_1e21_V_per_m2": 3.3, "asymmetry": 0.24}, "C11": {"Vzz_1e21_V_per_m2": 3.95, "asymmetry": 0.33}, "C12": {"Vzz_1e21_V_per_m2": 3.22, "asymmetry": 0.02}, "C13": {"Vzz_1e21_V_per_m2": -0.76, "asymmetry": 0.73}, "O1": {"Vzz_1e21_V_per_m2": -11.2, "asymmetry": 0.76, "isotope": "17O", "quadrupole_coupling_size_MHz": 6.96, "highest_NQR_line_MHz": 1.91}, "O2": {"Vzz_1e21_V_per_m2": -15.5, "asymmetry": 0.17, "isotope": "17O", "quadrupole_coupling_size_MHz": 9.58, "highest_NQR_line_MHz": 2.86}, "O3": {"Vzz_1e21_V_per_m2": -14.0, "asymmetry": 0.32, "isotope": "17O", "quadrupole_coupling_size_MHz": 8.68, "highest_NQR_line_MHz": 2.55}, "N1": {"Vzz_1e21_V_per_m2": -7.46, "asymmetry": 0.32, "Vzz_axis": "at 59° to its shortest bond (to C)", "isotope": "14N", "quadrupole_coupling_size_MHz": 3.69, "highest_NQR_line_MHz": 3.06}, "N2": {"Vzz_1e21_V_per_m2": -7.85, "asymmetry": 0.28, "Vzz_axis": "at 58° to its shortest bond (to C)", "isotope": "14N", "quadrupole_coupling_size_MHz": 3.88, "highest_NQR_line_MHz": 3.18}, "N3": {"Vzz_1e21_V_per_m2": -5.95, "asymmetry": 0.68, "Vzz_axis": "at 88° to the line to its nearest atom, an H", "isotope": "14N", "quadrupole_coupling_size_MHz": 2.94, "highest_NQR_line_MHz": 2.71}, "H1": {"Vzz_1e21_V_per_m2": 2.76, "asymmetry": 0.08, "isotope": "2H", "quadrupole_coupling_size_MHz": 0.19, "highest_NQR_line_MHz": 0.147}, "H2": {"Vzz_1e21_V_per_m2": 2.76, "asymmetry": 0.04, "isotope": "2H", "quadrupole_coupling_size_MHz": 0.191, "highest_NQR_line_MHz": 0.145}, "H3": {"Vzz_1e21_V_per_m2": 2.84, "asymmetry": 0.06, "isotope": "2H", "quadrupole_coupling_size_MHz": 0.197, "highest_NQR_line_MHz": 0.15}, "H4": {"Vzz_1e21_V_per_m2": 2.53, "asymmetry": 0.24, "isotope": "2H", "quadrupole_coupling_size_MHz": 0.175, "highest_NQR_line_MHz": 0.142}, "H5": {"Vzz_1e21_V_per_m2": 2.87, "asymmetry": 0.08, "isotope": "2H", "quadrupole_coupling_size_MHz": 0.198, "highest_NQR_line_MHz": 0.153}, "H6": {"Vzz_1e21_V_per_m2": 2.83, "asymmetry": 0.08, "isotope": "2H", "quadrupole_coupling_size_MHz": 0.196, "highest_NQR_line_MHz": 0.151}, "H7": {"Vzz_1e21_V_per_m2": 2.78, "asymmetry": 0.06, "isotope": "2H", "quadrupole_coupling_size_MHz": 0.192, "highest_NQR_line_MHz": 0.147}, "H8": {"Vzz_1e21_V_per_m2": 2.75, "asymmetry": 0.06, "isotope": "2H", "quadrupole_coupling_size_MHz": 0.19, "highest_NQR_line_MHz": 0.145}, "H9": {"Vzz_1e21_V_per_m2": 2.88, "asymmetry": 0.08, "isotope": "2H", "quadrupole_coupling_size_MHz": 0.199, "highest_NQR_line_MHz": 0.153}, "H10": {"Vzz_1e21_V_per_m2": 2.73, "asymmetry": 0.03, "isotope": "2H", "quadrupole_coupling_size_MHz": 0.188, "highest_NQR_line_MHz": 0.143}, "H11": {"Vzz_1e21_V_per_m2": 2.75, "asymmetry": 0.02, "isotope": "2H", "quadrupole_coupling_size_MHz": 0.19, "highest_NQR_line_MHz": 0.144}, "H12": {"Vzz_1e21_V_per_m2": 2.81, "asymmetry": 0.03, "isotope": "2H", "quadrupole_coupling_size_MHz": 0.194, "highest_NQR_line_MHz": 0.147}}}, "ground_state": {"method": "r²SCAN+rVV10", "program": "dft", "energy_above_hull_meV_per_atom": 218, "magnetic_order": "none"}, "notes_on_the_results": {"notes": ["By Löwdin's projections, N1's p orbital along the axis of Vzz holds 1.58 electrons, and the two across it 1.18 each on average; N2's p orbital along the axis of Vzz holds 1.59 electrons, and the two across it 1.17 each on average; N3's p orbital along the axis of Vzz holds 1.56 electrons, and the two across it 1.25 each on average. These counts move charge from anions to cations, so they compare only between sites with like neighbours, and to about 0.03 electron. In our tests such counts followed large changes of a gradient, but not always those of about 10%.", "Where the asymmetry is near 1, Vzz's sign and axis say little."]}, "run_times": {"this_property": ["r²SCAN+rVV10 single point with electric field gradients (64 atoms, 72 k-points): 35 s on 16 vCPUs (AMD EPYC).", "r²SCAN+rVV10 single point (64 atoms, 72 k-points): 64 s on 16 vCPUs (AMD EPYC).", "Together these used 26 vCPU-minutes."]}}